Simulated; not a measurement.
{"formula": "Sc8C3N", "space_group": "R-3m", "property": "electron–phonon coupling and superconductivity", "method": {"name": "Harmonic phonons and their coupling to the electrons by linear response in r²SCAN, without spin–orbit coupling, and then the isotropic Eliashberg equations, with an assumed μ* of 0.13, the conventional value (arXiv:cond-mat/9604124), which we take at the phonons' root mean square energy", "program": "dft", "known_error": "In our tests on 39 superconductors it gave 0.3 to 5.5 times the measured transition temperature, and typically 1.3 times, on 20 its λ was typically 1.5 times the value inferred from experiment, and a few metals that hardly superconduct, or don't, got transitions of up to 12 K."}, "notes": ["The mesh of phonons stands for a supercell 11 Å wide. The electrons' smearing of 0.4 eV, with which the phonons were calculated, can hide a weak charge-density wave. For the sums over the Fermi surface, the phonons and their coupling were interpolated onto a much denser mesh.", "A transition temperature of zero means that none was found down to 0.1 K."], "caution": "Some of these results are doubtful; see the notes after them.", "values": {"electron_phonon_coupling_lambda": 0.14, "lambda_by_the_element_that_moves": {"Sc": 0.09, "C": 0.04, "N": 0.01}, "three_lowest_branches_share_of_lambda_percent": 9, "most_strongly_coupled_share_of_the_zone_that_gives_half_of_lambda_percent": 40, "superconducting_temperature_K": 0.0, "superconducting_temperature_at_other_mu_star_K": {"0.10": 0, "0.16": 0}, "superconducting_temperature_anisotropic_K": 0.0, "sommerfeld_coefficient_with_phonon_enhancement_mJ_per_K2_per_mol_of_formula_units": 12, "states_of_both_spins_at_fermi_level_per_eV_per_atom": 0.38, "plasma_energy_eV": 2.3, "root_mean_square_fermi_speed_1e6_m_per_s": 0.3, "coupling_weighted_logarithmic_mean_phonon_energy_meV": 33, "coupling_weighted_root_mean_square_phonon_energy_meV": 40, "lambda_times_mean_square_phonon_energy_meV2": 220, "phonon_energy_below_which_half_of_lambda_lies_meV": 30, "highest_phonon_energy_meV": 76}, "structure": {"cell": {"a": 6.607, "c": 16.362}, "sites": [["Sc", "6c", 0, 0, 0.243], ["Sc", "18h", 0.1661, 0.8339, 0.575], ["C", "9d", 0.5, 0, 0.5], ["N", "3b", 0, 0, 0.5]], "relaxed_in": "r²SCAN", "starting_structure": "a calculated one from the Alexandria database"}, "ground_state": {"method": "r²SCAN", "program": "dft", "energy_above_hull_meV_per_atom": 0, "magnetic_order": "none"}, "notes_on_the_results": {"notes": ["The density of states is averaged over much less than 0.1 eV, and a mean over that range differs from it.", "With an eighth of the points on the mesh for the Fermi surface, λ comes out within 1%. The full mesh's density of states is within 3% of the converged one. The phonons' own mesh wasn't refined. The phonons were calculated directly at none of the wavevectors that would double the primitive cell, so an instability there could be missed."]}, "run_times": {"this_property": ["r²SCAN single point, 2 runs (12 atoms): 9 s (4×4×4 k-mesh) and 24 s (432 k-points) on 4 vCPUs (Intel Xeon).", "r²SCAN relaxation (12 atoms, 6×6×6 k-mesh, 3 steps): 11 s on 16 vCPUs (Intel Xeon).", "r²SCAN DFPT electron–phonon coupling with its ground state, Boltzmann resistivity and Eliashberg equations (12 atoms, 243 k-points, 9-point q-mesh, 4,608-point fine k- and q-mesh): 2.9 h on 60 vCPUs (Intel Xeon).", "Together these used 174 vCPU-hours."]}}